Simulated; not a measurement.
{"formula": "CdH10C8O12", "space_group": "P-1", "property": "relaxed structure and formation energy", "method": {"name": "r²SCAN+rVV10", "program": "dft", "known_error": "On molecular and organic crystals with hydrogen in our tests, none with a Hubbard U, it put 14 formation energies 0.1 eV per atom below their measured enthalpies, and made volumes 5% too small, on average. Its competing phases and elements may have used one too. Put on one zero, their energies agreed within 0.13 meV per atom in nine of ten, but about one magnetic run in fifty ended in another state."}, "notes": ["The hull is built from a list of measured and predicted phases of these elements, in the same method. Most of those were relaxed by a learned potential and then loosely by DFT, which in a few left the potential's cell as it was.", "The formation energy leaves out zero-point energy, which matters with so much hydrogen.", "A label such as H1 counts that element's sites, in the structure's order.", "The formation energy is relative to hcp Cd, H₂ molecules, graphite and O₂ molecules.", "Our list of phases has no other structure of this formula, so none was compared.", "The gap in r²SCAN+rVV10 is typically 20 to 30% too narrow, by our tests."], "structure": {"cell": {"a": 5.068, "b": 7.421, "c": 8.93, "alpha": 65.31, "beta": 77.41, "gamma": 75.08}, "sites": [["Cd", "1a", 0, 0, 0], ["H", "1b", 0, 0, 0.5], ["H", "1g", 0, 0.5, 0.5], ["H", "2i", 0.0888, 0.3935, 0.8634], ["H", "2i", 0.1863, 0.3035, 0.0394], ["H", "2i", 0.2453, 0.8157, 0.2889], ["H", "2i", 0.4709, 0.7629, 0.1517], ["C", "2i", 0.3211, 0.3138, 0.2885], ["C", "2i", 0.3662, 0.3311, 0.4389], ["C", "2i", 0.3688, 0.8002, 0.5623], ["C", "2i", 0.4095, 0.8242, 0.709], ["O", "2i", 0.1342, 0.3759, 0.1996], ["O", "2i", 0.1994, 0.2734, 0.9392], ["O", "2i", 0.1818, 0.8765, 0.4659], ["O", "2i", 0.228, 0.4145, 0.5365], ["O", "2i", 0.2723, 0.7822, 0.191], ["O", "2i", 0.2849, 0.9287, 0.7892]], "relaxed_in": "r²SCAN+rVV10", "before_relaxation": {"source": "a measured one from the Crystallography Open Database", "space_group": "P-1", "cell": {"a": 5.2, "b": 7.543, "c": 8.994, "alpha": 66.62, "beta": 77.79, "gamma": 74.29}, "sites": [["Cd", "1a", 0, 0, 0], ["H", "1b", 0, 0, 0.5], ["H", "1g", 0, 0.5, 0.5], ["H", "2i", 0.1111, 0.356, 0.8741], ["H", "2i", 0.1736, 0.2999, 0.0273], ["H", "2i", 0.2542, 0.8412, 0.2626], ["H", "2i", 0.4406, 0.787, 0.1653], ["C", "2i", 0.3256, 0.3141, 0.2855], ["C", "2i", 0.367, 0.3272, 0.4375], ["C", "2i", 0.3719, 0.8015, 0.5636], ["C", "2i", 0.4057, 0.8211, 0.7121], ["O", "2i", 0.1449, 0.3771, 0.1979], ["O", "2i", 0.1896, 0.2679, 0.9388], ["O", "2i", 0.1909, 0.8757, 0.4673], ["O", "2i", 0.2303, 0.4101, 0.5353], ["O", "2i", 0.2775, 0.7991, 0.1841], ["O", "2i", 0.2768, 0.9184, 0.7957]]}}, "values": {"formation_energy_eV_per_atom": -0.833, "energy_above_hull_meV_per_atom": 201, "cohesive_energy_eV_per_atom": 4.72, "band_gap_eV": 3.04, "gap_is_direct": false, "least_direct_gap_eV": 3.07, "density_g_per_cm3": 2.33, "volume_Å3_per_atom": 9.44, "magnetic_order": "none", "dimensions_of_bonding": 2, "is_polar": false, "nearest_neighbours_Å": {"H–O": 0.98, "C–O": 1.24, "Cd–O": 2.24}, "neighbours": {"Cd": "6 O (2 at 2.24, 2 at 2.27 and 2 at 2.31 Å) [CdO₆ octahedron, angles 85 to 95°]", "H1 and H2": "2 O at 1.21 Å (180° apart)", "H3, H4 and H6": "1 O at 0.99 Å, facing 1 O at 1.68 to 1.73 Å (O–H···O 157 to 173°)", "H5": "1 O at 0.98 Å, facing 1 O at 1.76 Å (O–H···O 178°)", "C1, C2, C3 and C4": "1 O at 1.24 to 1.28 Å and 2 C at 1.44 to 1.48 Å", "O1": "1 C at 1.24 Å", "O2 and O5": "2 H at 0.98 to 0.99 Å (105 to 108° apart) and 1 Cd at 2.24 to 2.31 Å", "O3 and O4": "1 H at 1.21 Å and 1 C at 1.26 to 1.28 Å", "O6": "1 C at 1.24 Å and 1 Cd at 2.27 Å (C–O–Cd 157°)"}, "lowest_mixture_of_other_formulas": [{"formula": "H2O", "space_group": "R-3", "share_of_atoms": 0.484, "formation_energy_eV_per_atom": -1.067, "structure_is_from": "the Materials Project"}, {"formula": "CO2", "space_group": "Pa-3", "share_of_atoms": 0.194, "formation_energy_eV_per_atom": -1.384, "structure_is_from": "the Materials Project"}, {"formula": "CdCO3", "space_group": "R-3c", "share_of_atoms": 0.161, "formation_energy_eV_per_atom": -1.547, "structure_is_from": "the Materials Project"}, {"formula": "C", "share_of_atoms": 0.161}], "energy_above_that_mixture_meV_per_atom": 201}, "measured": ["Measured at 291 K: a = 5.200 Å, b = 7.543 Å, c = 8.994 Å, α = 66.62°, β = 77.79° and γ = 74.29° (Journal of the American Chemical Society, 2008; COD 4107913). The relaxed volume is 5.5% smaller. In the measured cell, the relaxed fractional coordinates put every atom but H within 0.13 Å of its measured place, and every H within 0.27 Å. A measured place of H is often rough, above all where it was found with X-rays, which hardly see H and put it too near the atom that it is bonded to.", "Measured: volume 9.99 Å³/atom (291 K, diffraction)."], "notes_on_the_results": {"notes": ["DFT reaches this structure both by itself and after a learned potential has taken the relaxation's first steps. No distortion of lower symmetry was looked for, except any that an order of spins or orbitals brings, so the crystal may be unstable against one.", "Its volume ends 6% smaller than in the measured structure from which it began. The calculation leaves out thermal and zero-point expansion.", "The strongest bonds, judged by their lengths, form layers, and the shortest contact between those is H–O at 1.68 Å. Between atoms other than H it is O–O at 2.67 Å.", "The relaxed crystal is itself among the listed phases, one from the Materials Project, and the Materials Project or the COD lists a sample in its space group.", "No moments survive from a start with parallel spins.", "The band gap is indirect, from the zone-boundary point k = (0, 0, 0.5) to the zone-boundary point k = (0.5, 0, 0.5). The least direct gap lies at the zone-boundary point k = (0.5, 0, 0.5). Here k is in the reciprocal axes of the conventional cell."]}, "run_times": {"relaxation_and_ground_state": ["The learned potential PET-MAD, first guess at the structure, which DFT may not use (31 atoms): 22 s on 4 vCPUs (AMD EPYC).", "r²SCAN+rVV10 single point, 2 runs (31 atoms, 36 k-points, spin-polarised): 9 to 12 s each on 16 vCPUs (AMD EPYC).", "r²SCAN+rVV10 relaxation, 4 runs (31 atoms): from 11 s (24 k-points, 5 steps) to 24 s (150 k-points, 2 steps) on 16 vCPUs (AMD EPYC), summing to 67 s.", "r²SCAN+rVV10 single point with band energies, 3 runs (31 atoms, 36 k-points): from 9 s (bands at 15 k-points) to 11 s (bands at 44 k-points) on 16 vCPUs (AMD EPYC), summing to 31 s.", "Together these used 33 vCPU-minutes."]}}